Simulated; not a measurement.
{"formula": "LaNiP", "space_group": "P6_3/mmc", "property": "orbital make-up of the electronic states", "method": {"name": "r²SCAN, with Löwdin's projections of the states", "program": "our DFT code", "known_error": "In our tests on 61 crystals, our DFT code and VASP agreed within 0.05 eV on a centre and 1 point on a share nine times in ten, but another choice of orbitals often changes a share by 10 to 60% of itself, and typically moves a centre by 0.1 eV, or by 0.3 for an early metal's d and 0.7 for a metal's p."}, "notes": ["Our DFT code projects the states on free atoms' orbitals, made orthogonal by Löwdin's method, and our own script averages over energy, so counts and shares are approximate.", "A shell's centre is the mean energy of the middle 80% of its filled states, over all its element's atoms, and its marks are the means around their 10% and 90% points. Its count includes its share of the bonds, so a formally empty shell has one too.", "Energies are from the Fermi level, and states are counted down to −12 eV, or −17 for La 5d and P 3p. A shell may have gaps between its marks, so its centre is a mean and needn't be a level. Weight in a distant band can pull a mark far out, and the centre too.", "Densities of states are of both spins, and are converged to about 5%, except beside narrow peaks and in dips. Those at the Fermi level are averaged over about 0.1 eV, so beside a steep edge they take in its tail.", "The rest of the states lies in shells that aren't named, such as most elements' outer s, or in no orbital, as between the atoms. Most metals' empty p shells aren't projected on, so their neighbours' counts and shares take in part of that weight.", "The d shell of La is wide enough to take in part of the neighbours' states, so its weight in the filled states and at the Fermi level can be too high.", "The f shell of La is empty in the free atom, so its count is mixed in from other states, and its weight in the filled states and at the Fermi level depends much on the projection."], "values": {"filled_shells": {"La 5d": {"electrons_per_atom": 2.2, "centre_eV": null, "lower_mark_eV": null, "upper_mark_eV": -0.6}, "La 4f": {"electrons_per_atom": 0.2, "centre_eV": -1.96, "lower_mark_eV": -5.1, "upper_mark_eV": -0.5}, "Ni 3d": {"electrons_per_atom": 8.9, "centre_eV": -1.88, "lower_mark_eV": -3.5, "upper_mark_eV": -0.9}, "P 3p": {"electrons_per_atom": 3.9, "centre_eV": -3.51, "lower_mark_eV": -5.2, "upper_mark_eV": -1.0}}, "states_at_the_fermi_level_per_eV_per_atom": 0.5, "mean_states_per_eV_per_atom_in_ranges_from_the_fermi_level": {"−1.5 to 0 eV": 0.9, "−0.3 to 0 eV": 0.38, "0 to 0.3 eV": 0.64, "0 to 1.5 eV": 0.45}, "shares_at_the_fermi_level_percent": {"La 5d": 48, "Ni 3d": 22, "P 3p": 13, "La 4f": 4, "the rest": 13}, "states_at_the_fermi_level_per_eV_per_atom_of_its_element": {"La 5d": 0.73, "La 4f": 0.057, "Ni 3d": 0.33, "P 3p": 0.2}}, "structure": {"cell": {"a": 4.015, "c": 16.475}, "sites": [["La", "2a", 0, 0, 0], ["La", "2b", 0, 0, 0.25], ["Ni", "4f", "1/3", "2/3", 0.1236], ["P", "4f", "1/3", "2/3", 0.6255]], "relaxed_in": "r²SCAN", "starting_structure": "a calculated one from the Materials Project"}, "ground_state": {"method": "r²SCAN", "program": "our DFT code", "energy_above_hull_meV_per_atom": 11, "magnetic_order": "none"}, "notes_on_the_results": {"notes": ["Part of La 5d lies far down, among the s bands, which pull its lower mark down to −8.5 eV, and can pull its centre too, which comes out at −2.97 eV, so neither is given as a value.", "Within 1.5 eV of the Fermi level the density of states, per eV and atom and averaged over about 0.1 eV, is highest (1.58) at −0.90 eV. It stays above half of that from −2.43 to −0.63 eV. Within 1.5 eV of the Fermi level it is lowest (0.11) at +1.35 eV.", "The remaining notes are on the crystal's structure and ground state.", "The crystal lies 11 meV per atom above another structure of this formula, in space group P6_3/mmc too but with its atoms arranged differently."]}, "run_times": {"this_property": ["Our DFT code, r²SCAN single point with density of states (12 atoms, 300 k-points, 1,444-point k-mesh for the density of states): 13 s on 16 vCPUs (AMD EPYC)."]}}